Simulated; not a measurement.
{"formula": "CH8N3O4PS", "space_group": "C2/c", "property": "spin–orbit splittings at the band edges", "method": {"name": "r²SCAN with spin–orbit coupling", "program": "dft", "known_error": "In our tests on 11 semiconductors with no atom heavier than tellurium, r²SCAN's split-off energies were typically 5% under the measured ones (in Carrier and Wei, arXiv:cond-mat/0403409), while its gaps are usually too narrow, and its spin splittings have had only one test against measurement (Sakano et al., arXiv:1205.3005)."}, "notes": ["The bands, and so the gap, were made self-consistent with spin–orbit coupling, with no atom moved.", "The crystal has an inversion, which with time reversal keeps every level twofold, so no band's spins are split.", "Coordinates of k are in the reciprocal axes of the conventional cell.", "The remaining notes are on the crystal's structure and ground state.", "In a crystal of molecules, the gap in r²SCAN+rVV10 was typically 35 to 45% narrower than by G₀W₀ in our tests."], "values": {"r²SCAN_gap_without_the_coupling_eV": 4.02, "r²SCAN_gap_with_the_coupling_eV": 4.02, "valence_top_at": "Γ", "conduction_bottom_at": "zone-boundary point k = (1, 0, 0)", "valence_spin_splitting_meV": 0, "valence_spin_splitting_coefficient_α_eV_Å": 0, "conduction_spin_splitting_meV": 0, "conduction_spin_splitting_coefficient_α_eV_Å": 0}, "structure": {"cell": {"a": 19.46, "b": 8.881, "c": 8.237, "beta": 106.86}, "sites": [["C", "8f", 0.2337, 0.0735, 0.0847], ["H", "8f", 0.0576, 0.5105, 0.6143], ["H", "8f", 0.067, 0.2858, 0.2762], ["H", "8f", 0.0792, 0.1078, 0.827], ["H", "8f", 0.0777, 0.0079, 1.008], ["H", "8f", 0.114, 0.1817, 0.0259], ["H", "8f", 0.1592, 0.4561, 0.8296], ["H", "8f", 0.1767, 0.0608, 0.3829], ["H", "8f", 0.2027, 0.4315, 0.505], ["P", "8f", 0.0421, 0.2765, 0.522], ["O", "8f", 0.0337, 0.3215, 0.0802], ["O", "8f", 0.0481, 0.131, 0.6188], ["O", "8f", 0.075, 0.4056, 0.6529], ["O", "8f", 0.0907, 0.2629, 0.3991], ["N", "8f", 0.1067, 0.0833, 0.9548], ["N", "8f", 0.1748, 0.0247, 0.9651], ["N", "8f", 0.2049, 0.4905, 0.9164], ["S", "8f", 0.2282, 0.2105, 0.224]], "relaxed_in": "r²SCAN+rVV10", "starting_structure": "a measured one from the Crystallography Open Database"}, "ground_state": {"method": "r²SCAN+rVV10", "program": "dft", "energy_above_hull_meV_per_atom": 113, "magnetic_order": "none"}, "notes_on_the_results": {"notes": ["Without the coupling, neither edge is a threefold level that lies clear of the other bands, so no split-off energy is given."]}, "run_times": {"this_property": ["r²SCAN single point, 2 runs (72 atoms): 9 s (16 k-points) and 15 s (60 k-points) on 16 vCPUs.", "r²SCAN single point with band energies, 2 runs (72 atoms, 16 k-points): 15 s (bands at 12 k-points) and 35 s (bands at 54 k-points) on 16 vCPUs (Intel Xeon).", "r²SCAN+SOC single point with band energies (72 atoms, 16 k-points, with a search for the band edges over many further k-points): 51 s on 16 vCPUs (Intel Xeon).", "Together these used 33 vCPU-minutes."]}}